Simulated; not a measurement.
{"formula": "Ba3Mo2O8", "space_group": "C2", "property": "electric field gradients and quadrupole couplings", "method": {"name": "r²SCAN+U (U = 2.7 eV on Mo)", "program": "dft", "known_error": "In our tests on 74 crystals, none a known magnet or with a U, 83 quadrupole couplings lay typically 10% from the measured ones, but small ones can be far off, and in four salts with nearly degenerate d orbitals Fe's Mössbauer splittings were mostly 1.6 to 3 times too large."}, "notes": ["The gradients are for atoms at rest. Vzz is the tensor's principal value of largest size. A coupling is the size of eQVzz/h, for the isotope's tabulated quadrupole moment Q (Stone, IAEA, INDC(NDS)-0833, 2021). A site's number counts its element's sites in the structure's order.", "The gradients are those of the magnetic state, whose order, uneven filling of the orbitals or slight distortion can give a site a gradient or an asymmetry that the structure's symmetry forbids. Where it makes a site's atoms differ, the largest is given. An NQR line leaves out the hyperfine field of that order, which would split it.", "The remaining notes are on the crystal's structure and ground state.", "The gap in r²SCAN+U may be too narrow, but a U on Mo or W can also open a gap in a crystal that is really a metal.", "r²SCAN+U can choose the wrong magnetic order, or give one to a crystal that really has none.", "A U can give moments to a compound with one d electron that really has none, as it does the metal SrVO₃, and VO₂, whose ions really pair.", "With a U, an order of the d orbitals can distort a crystal far more than it really does."], "caution": "Some of these results are doubtful; see the notes after them.", "values": {"sites": {"Ba1": {"Vzz_1e21_V_per_m2": -19.2, "asymmetry": 0.02, "isotope": "137Ba", "quadrupole_coupling_size_MHz": 109, "highest_NQR_line_MHz": 54.7}, "Ba2": {"Vzz_1e21_V_per_m2": -15.3, "asymmetry": 0.19, "isotope": "137Ba", "quadrupole_coupling_size_MHz": 87.1, "highest_NQR_line_MHz": 43.8}, "Mo": {"Vzz_1e21_V_per_m2": 6.46, "asymmetry": 0.44, "isotope": "95Mo", "quadrupole_coupling_size_MHz": 3.44, "highest_NQR_line_MHz": 0.996}, "O1": {"Vzz_1e21_V_per_m2": -4.04, "asymmetry": 0.18, "Vzz_axis": "at 75° to its shortest bond (to Mo)", "isotope": "17O", "quadrupole_coupling_size_MHz": 2.5, "highest_NQR_line_MHz": 0.746}, "O2": {"Vzz_1e21_V_per_m2": -3.4, "asymmetry": 0.91, "Vzz_axis": "at 88° to its shortest bond (to Mo)", "isotope": "17O", "quadrupole_coupling_size_MHz": 2.1, "highest_NQR_line_MHz": 0.565}, "O3": {"Vzz_1e21_V_per_m2": -3.2, "asymmetry": 0.37, "Vzz_axis": "at 71° to its shortest bond (to Mo)", "isotope": "17O", "quadrupole_coupling_size_MHz": 1.98, "highest_NQR_line_MHz": 0.58}, "O4": {"Vzz_1e21_V_per_m2": -4.24, "asymmetry": 0.54, "Vzz_axis": "at 88° to its shortest bond (to Mo)", "isotope": "17O", "quadrupole_coupling_size_MHz": 2.62, "highest_NQR_line_MHz": 0.749}}}, "structure": {"cell": {"a": 10.433, "b": 5.952, "c": 7.898, "beta": 116.34}, "sites": [["Ba", "2a", 0, 0, 0], ["Ba", "4c", 0.2041, 0.9668, 0.6057], ["Mo", "4c", 0.0984, 0.4679, 0.7875], ["O", "4c", 0.0129, 0.7207, 0.298], ["O", "4c", 0.0341, 0.2411, 0.3117], ["O", "4c", 0.1926, 0.369, 0.0314], ["O", "4c", 0.2319, 0.4694, 0.6945]], "relaxed_in": "r²SCAN+U (U = 2.7 eV on Mo)", "starting_structure": "a calculated one from the Open Quantum Materials Database"}, "ground_state": {"method": "r²SCAN+U", "program": "dft", "energy_above_hull_meV_per_atom": 73, "magnetic_order": "antiferromagnetic"}, "notes_on_the_results": {"notes": ["By Löwdin's projections, O1's p orbital along the axis of Vzz holds 1.71 electrons, and the two across it 1.59 each on average; O2's p orbital along the axis of Vzz holds 1.70 electrons, and the two across it 1.59 each on average; O4's p orbital along the axis of Vzz holds 1.71 electrons, and the two across it 1.59 each on average. These counts move charge from anions to cations, so they compare only between sites with like neighbours, and to about 0.03 electron. In our tests an imbalance of under 0.2 electron followed the gradient poorly.", "Where the asymmetry is near 1, Vzz's sign and axis say little.", "The remaining notes are on the crystal's structure and ground state.", "The crystal's relaxation began in space group R-3m with 13 atoms in the primitive cell, and didn't keep that symmetry.", "The electrons with a U may settle in several states, and this is the lowest that a search found in this cell."]}, "run_times": {"this_property": ["r²SCAN+U single point with electric field gradients (26 atoms, 98 k-points, spin-polarised): 57 s on 16 vCPUs (AMD EPYC).", "r²SCAN+U single point (26 atoms, 98 k-points, spin-polarised): 1.7 min on 16 vCPUs (AMD EPYC).", "Together these used 42 vCPU-minutes."]}}